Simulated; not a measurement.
{"formula": "YIrH6", "space_group": "R-3m", "property": "electric field gradients and quadrupole couplings", "method": {"name": "r²SCAN", "program": "dft", "known_error": "These runs use's own PAW data, which differ from the ground state's."}, "notes": ["The gradients are for atoms at rest. Vzz is the tensor's principal value of largest size. A coupling is the size of eQVzz/h, for the isotope's tabulated quadrupole moment Q (Stone, IAEA, INDC(NDS)-0833, 2021).", "Spin–orbit coupling is left out, which can move the gradients at and beside Ir. In our tests it moved some heavy elements' by next to nothing, and Bi's in Bi₂Se₃ by over half.", "Our tests had no ²H.", "The remaining notes are on the crystal's structure and ground state.", "The gap in r²SCAN is typically 20 to 30% too narrow, by our tests.", "With spin–orbit coupling a gap in r²SCAN is usually too narrow, so it needn't be nearer the real one than the gap without."], "values": {"sites": {"Y": {"Vzz_1e21_V_per_m2": 2.1, "asymmetry": 0.0}, "Ir": {"Vzz_1e21_V_per_m2": 0.6, "asymmetry": 0.0, "Vzz_axis": "along c", "isotope": "191Ir", "quadrupole_coupling_size_MHz": 11.9, "highest_NQR_line_MHz": 5.93}, "H": {"Vzz_1e21_V_per_m2": 1.24, "asymmetry": 0.27, "isotope": "2H", "quadrupole_coupling_size_MHz": 0.086, "highest_NQR_line_MHz": 0.07}}}, "structure": {"cell": {"a": 4.45, "c": 11.692}, "sites": [["Y", "3a", 0, 0, 0], ["Ir", "3b", 0, 0, 0.5], ["H", "18h", 0.1563, 0.8437, 0.2452]], "relaxed_in": "r²SCAN", "starting_structure": "a calculated one, made by putting other elements into a structure from the Materials Project or the Crystallography Open Database and relaxing it with the learned potential PET-OMat"}, "ground_state": {"method": "r²SCAN", "program": "dft", "energy_above_hull_meV_per_atom": 0, "magnetic_order": "none"}, "notes_on_the_results": {"notes": ["By Löwdin's projections in the DFT code, Ir's d orbitals hold 8.01 electrons, and dxy + dx²−y² − (dxz + dyz)/2 − dz² is −0.02, with z along the axis of Vzz. These counts move charge from anions to cations, so they compare only between sites with like neighbours, and to about 0.03 electron. A positive imbalance makes Vzz more positive, but uneven p orbitals, which aren't counted, often outweigh it.", "The gradient at Ir is less sure than the known error says."]}, "run_times": {"this_property": ["r²SCAN single point with electric field gradients (8 atoms, 9×9×9 k-mesh): 4 s on 4 vCPUs (AMD EPYC).", "r²SCAN single point (8 atoms, 9×9×9 k-mesh): 4 s on 4 vCPUs (AMD EPYC).", "Together these used 32 vCPU-seconds."]}}